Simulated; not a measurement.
{"step": "Si3H8* → SiH3SiH2* + SiH3*", "face": "IrSi(011)", "about": "Part of a network of reactions for the thermal atomic layer deposition of IrSi on itself. The slab was cut from the crystal at rev-vdW-DF2's lattice (a = 5.556, b = 3.295, c = 6.265 Å), and is 7.4 Å thick, with its lowest 50% of atoms held and Si outermost. In rev-vdW-DF2 it had the lowest surface energy, by only 1 to 3%, of 38 endings of 9 low-index faces that aren't polar, each in its smallest cell, at chemical potentials midway between those of the film's equilibria with its two neighbouring solids. In rev-vdW-DF2's tests of this slab with Cl, CO and an adatom, a finer k-mesh than the energies' moved an energy of adsorption by up to 0.03 eV (1.6%), and more held layers by 0.07 eV (4.1%), where the percentages are of those energies' mean size.", "method": "Plane-wave PAW DFT in our DFT code. rev-vdW-DF2 made the structures and vibrations, from starts that learned potentials proposed, and r²SCAN+rVV10, optB88-vdW and RPBE are single points on those structures. optB88-vdW is close kin to rev-vdW-DF2, so their agreement shows little, and RPBE has no dispersion, so it binds large fragments too weakly. A star marks what is adsorbed. Each fragment is alone in its cell on a clean face, where a film that grows is crowded and rough. Energies are electronic, with no zero-point energy unless they say so. The slab is Ir48Si48, with its lowest 48 atoms held, in a cell of 1.57 nm² by 25 Å, with a dipole correction. Its k-mesh is 2×2 shifted for structures and 2×2 shifted for energies, which are extrapolated from a Gaussian smearing of 0.2 eV. Each energy had a search for lower electronic states. rev-vdW-DF2's also tested for a magnet, and the other methods have spin only where it found one. Wavenumbers are with the slab held still, so by the reduced mass the stretch of a bond to one of its atoms is too low, by up to about half where that atom is much the lighter. Reactants and products are each at their lowest found, and apart, from runs that aren't among those timed here. For a metal complex that any cycle doses, a whole silane, H2, O2, O3 and N2O, that is only among the forms in which it lands from the gas. Free molecules and solids were relaxed in rev-vdW-DF2 too, in cells and meshes of their own, and each method has one cutoff for them and the slab. Atoms count as bonded within 1.22 times the sum of their covalent radii plus 0.1 Å, and hollows of different stacking aren't told apart.", "search": "The learned potential PET-MAD began 36 scans and 80 guesses with the bonds half made, and refined the lowest. Another learned potential climbed from 32 copies of the lowest tops. DFT tried 2 of the lowest paths, and a lower one may exist. Moves between sites and conformers are taken to be faster than the step. One calculator jumped between all these structures, which is the likely cause of any warning on its trajectory's energy.", "known_errors": ["Against 15 barriers of small molecules on Ru, Rh, Ir and NiAl, derived from measurements (three are those of functionals that match molecular beams, one of them RPBE), the mean absolute error was 0.41 eV (46% of the mean size) in rev-vdW-DF2, 0.50 (55%) in r²SCAN+rVV10, 0.35 (39%) in optB88-vdW and 0.16 (18%) in RPBE. On average rev-vdW-DF2 put the 7 from the gas 0.56 eV (77%) too low, the 5 splittings on the surface 0.29 eV (31%) too low and the 3 recombinations 0.28 eV (22%) too high. In rev-vdW-DF2, 29 differences between them of over 0.2 eV (0.87 on average) were 58% off, and 86% had the right sign. So rev-vdW-DF2 missed our pass mark (0.2 eV and 25%, with differences under 50% off and 85% right in sign). RPBE met it. Trends between faces are barely tested. No measured case had a halogen, a precursor or a large ligand, or was on Mo or a silicide.", "A random 162 steps were searched again on PET-MAD alone, about three times as hard and from another seed. In rev-vdW-DF2 its top was over 0.1 eV lower (about 14% of a typical barrier) in 24, and that much higher in 11. Only 10 of the lower ones were converged saddles that lead to the products, and those were at most 0.5 eV lower.", "As a test of the program alone, VASP made r²SCAN+rVV10 single points on the same structures for 1099 steps of smaller fragments without spin. Its barriers differed from our DFT code's by a mean 0.004 eV (0.6% of their mean size), and by at most 0.03."], "outcome": "On the lowest proposed path DFT couldn't converge this step's saddle, so the barrier is only an estimate, which may be too high or too low. The top is no stationary point: DFT relaxed it with its reacting coordinates held where PET-MAD's path was highest, and with springs on any other bond within the adsorbate that was about to part. ", "in_rev-vdW-DF2": {"apart": {"Si3H8*": "H to 1 Ir", "SiH3SiH2*": "Si to 2 Ir; Si to 1 Ir and 1 Si; H to 1 Si", "SiH3*": "Si to 2 Ir; H to 1 Ir"}, "at_the_top": {"bonds_to_the_slab_Å": {"Si1–Ir(s)": [2.46], "H4–Ir(s)": [1.67], "Si5–Ir(s)": [2.34, 2.9], "H6–Ir(s)": [1.68], "Si8–Si(s)": [2.92], "H10–Si(s)": [1.61]}, "own_bonds_Å": {"Si1–H2": 1.5, "Si1–H3": 1.5, "Si1–H4": 1.78, "Si1–Si5": 2.4, "Si5–H6": 1.78, "Si5–H7": 1.5, "Si8–H9": 1.53, "Si8–H10": 1.67, "Si8–H11": 1.54}, "bader_charge_e": 0.11, "bader_charges_e": {"Si1": 1.82, "Si5": 1.3, "Si8": 1.43}, "work_function_eV": {"clean": 4.95, "with_it": 4.97}, "d_band_centre_of_the_bonded_atoms_when_clean_eV": -2.12, "largest_move_of_a_slab_atom_Å": 0.35, "wavenumbers_cm-1": "144i 60 69 109 120 155 247 272 288 305 351 360 412 447 496 529 628 652 679 696 889 913 997 1011 1058 1640 1722 1817 1931 1964 2071 2088 2117", "structure_Å": "Si1 0.00 0.00 1.92; H2 -0.91 0.69 2.90; H3 0.45 -1.24 2.62; H4 -1.15 -1.11 1.15; Si5 1.93 1.38 1.55; H6 1.13 2.91 1.14; H7 2.48 2.12 2.73; Si8 3.42 -1.20 3.01; H9 2.75 -2.52 2.65; H10 4.37 -1.17 1.64; H11 4.66 -1.74 3.73; Ir(s) -1.10 -0.22 -0.26; Ir(s) 1.05 3.21 -0.51; Ir(s) 3.07 1.24 -0.49; Si(s) 3.87 -0.95 0.13"}}, "notes": ["Si3H8* is taken as it lands from the gas, with no full bond from its Si to the slab. A form with one may be much lower, and may be the one in which it lands on another face.", "In RPBE the reactant lies above the free molecule at this structure, so that method's rates here mean little.", "In r²SCAN+rVV10 the top lies below the reactants or the products, so the barrier is only the rise to the higher of those."], "doubts": ["Some of these results are doubtful; see the notes after them."], "notes_on_the_results": {"doubts": ["On PET-MAD the molecule broke as it landed in 49 of 112 tries, so it probably also has a faster way to split than this one."]}, "run_times": ["a search for a fragment's poses with the learned potential PET-MAD (107 atoms): 722 s on 16 vCPUs (AMD EPYC).", "a search for a step's saddles with the learned potential PET-MAD (107 atoms): 3,274 s on 16 vCPUs (AMD EPYC).", "rev-vdW-DF2 search for a saddle and its ends in our DFT code, with the learned potential PET-MAD choosing the steps (107 atoms): 1,305 s on 16 vCPUs (AMD EPYC).", "rev-vdW-DF2 relaxation of a slab in our DFT code (96 atoms): 55 s on 16 vCPUs (AMD EPYC).", "rev-vdW-DF2 single point on a slab in our DFT code, with a search for lower electronic states, 3 runs (96 to 107 atoms): 29 to 266 s each on 16 vCPUs (AMD EPYC).", "r²SCAN+rVV10 single point on a slab in our DFT code, with a search for lower electronic states, 2 runs (96 to 107 atoms): 116 to 297 s each on 16 vCPUs (AMD EPYC, Intel Xeon).", "optB88-vdW single point on a slab in our DFT code, with a search for lower electronic states, 2 runs (96 to 107 atoms): 31 to 38 s each on 16 vCPUs (AMD EPYC).", "RPBE single point on a slab in our DFT code, with a search for lower electronic states, 2 runs (96 to 107 atoms): 21 to 122 s each on 16 vCPUs (AMD EPYC, Intel Xeon).", "searches for saddles and their ends with a learned potential, and not DFT (107 atoms): 24 s on one shared H100.", "rev-vdW-DF2 force constants of an adsorbate by finite differences in our DFT code, 2 runs (107 atoms): 462 to 670 s each on 16 vCPUs (AMD EPYC)."]}